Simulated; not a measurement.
{"formula": "Tl4La3PuS8", "space_group": "R-3m", "property": "altermagnetism and spin splitting", "method": {"name": "r²SCAN+rVV10", "program": "dft", "known_error": "Its classing of a given order agreed with a second analysis for all 137 antiferromagnets in our tests, so it is as sure as the calculated order and structure."}, "notes": ["These values belong to the calculated collinear order, which may well not be the real one, and another order would have others.", "The values leave out spin–orbit coupling.", "The remaining notes are on the crystal's structure and ground state.", "A partly filled 5f shell has several states in r²SCAN, and a calculation can end in one that is up to 0.1 eV per atom above the lowest, with another gap and another ranking of the magnetic orders.", "The moments on plutonium are the spins alone, without the orbital moment, which opposes the spin and is usually as large or larger. The real moments on plutonium, and their order, may be quite different, or they may vanish. With five 5f electrons plutonium's real moment is about 1 μB at most, and with six it is zero, so a larger spin here doesn't mean a larger real moment.", "r²SCAN puts the filled 5f levels of plutonium too high and the empty ones too low, so the real gap may be much wider than r²SCAN's.", "With spin–orbit coupling a gap in r²SCAN+rVV10 is usually too narrow, so it needn't be nearer the real one than the gap without.", "r²SCAN+rVV10 can choose the wrong magnetic order, or give one to a crystal that really has none."], "caution": "The crystal's structure or ground state is in some doubt; see the notes after the results.", "structure": {"cell": {"a": 8.438, "c": 22.083}, "sites": [["Tl", "3a", 0, 0, 0], ["Tl", "9e", 0.5, 0, 0], ["La", "9d", 0.5, 0, 0.5], ["Pu", "3b", 0, 0, 0.5], ["S", "6c", 0, 0, 0.2365], ["S", "18h", 0.163, 0.837, 0.5686]], "relaxed_in": "r²SCAN+rVV10", "starting_structure": "a calculated one from the Alexandria database"}, "values": {"is_altermagnet": false, "largest_spin_moment_within_a_sphere_μB": 4.74}, "ground_state": {"method": "r²SCAN+rVV10", "program": "dft", "energy_above_hull_meV_per_atom": 10, "magnetic_order": "antiferromagnetic"}, "notes_on_the_results": {"notes": ["In the calculated order, spins are opposed in 2/3 of the Pu–Pu pairs at 8.44 Å and in 1/3 at 8.83 Å. The real crystal's pattern can be another.", "It isn't an altermagnet, since a translation takes one spin's atoms to the other's, which makes the two spins' bands the same at every k-point. None of the orders that were searched is one.", "The remaining notes are on the crystal's structure and ground state.", "The ground state's band edges weren't searched for again with spin–orbit coupling, so its gap with that may be too wide."]}}